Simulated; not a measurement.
{"formula": "NaLa(SeO3)2", "space_group": "P2_1/c", "property": "band gap under pressure", "method": {"name": "r²SCAN, from cells of slightly less and more volume with the shape and atoms relaxed, at 0 K", "program": "dft", "known_error": "In our tests of r²SCAN on nine mostly stiff crystals without moments, the gap's dE/d ln V was on average 1.0 eV from the measured one and its dE/dP 7 meV per GPa, though a soft crystal's error per GPa can be many times that."}, "notes": ["The remaining notes are on the crystal's structure and ground state.", "The gap in r²SCAN is typically 20 to 30% too narrow, by our tests."], "caution": "Some of these results are doubtful; see the notes after them.", "values": {"gap_slope_with_pressure_meV_per_GPa": -1.2, "gap_slope_with_log_volume_eV": 0.06, "least_direct_gap_slope_with_log_volume_eV": -0.17, "hydrostatic_bulk_modulus_GPa": 54.4}, "structure": {"cell": {"a": 6.683, "b": 6.773, "c": 13.619, "beta": 107.32}, "sites": [["Na", "4e", 0.0791, 0.1715, 0.3831], ["La", "4e", 0.4934, 0.6182, 0.836], ["Se", "4e", 0.0336, 0.1657, 0.1389], ["Se", "4e", 0.3765, 0.6476, 0.5688], ["O", "4e", 0.1241, 0.6612, 0.8332], ["O", "4e", 0.135, 0.2092, 0.5568], ["O", "4e", 0.2486, 0.1751, 0.2449], ["O", "4e", 0.3034, 0.7188, 0.1605], ["O", "4e", 0.4553, 0.515, 0.3544], ["O", "4e", 0.4678, 0.1829, 0.464]], "relaxed_in": "r²SCAN", "starting_structure": "a measured one from the Crystallography Open Database"}, "ground_state": {"method": "r²SCAN", "program": "dft", "energy_above_hull_meV_per_atom": 0, "band_gap_eV": 4.09, "magnetic_order": "none"}, "notes_on_the_results": {"notes": ["With 2% less and more volume (steps of 0.02 in ln V), and the shape and atoms relaxed, the pressure changes by +1.15 and −1.03 GPa, which is a bulk modulus of 54.4 GPa. Each 1% of volume changes a by 0.35%, b by 0.32% and c by 0.29%, and the angles too.", "The r²SCAN gap changes by −2 meV when squeezed and by +1 meV when stretched, so dE/d ln V is 0.06 eV and dE/dP is −1.2 meV per GPa.", "The least direct gap changes by +4 meV when squeezed and by −3 meV when stretched, so its dE/d ln V is −0.17 eV and its dE/dP is 3.2 meV per GPa.", "A slope of under 1 eV in the volume is within the method's error, so even its sign is unsure."]}, "run_times": {"this_property": ["r²SCAN relaxation in a fixed cell, 7 runs (40 atoms, 72 k-points): from 58 s (6 steps) to 2.9 min (7 steps) on 16 vCPUs, summing to 12 min.", "r²SCAN single point with band energies, 3 runs (40 atoms, 24 k-points): from 15 s (bands at 40 k-points) to 18 s (bands at 39 k-points) on 16 vCPUs (AMD EPYC), summing to 50 s.", "Together these used 3.4 vCPU-hours."]}}